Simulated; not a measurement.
{"formula": "La4BiSe3", "space_group": "Pmmm", "property": "optical response and colour of a metal", "method": {"name": "r²SCAN+rVV10", "program": "dft", "known_error": "In our tests on 21 metals, its reflectance near 633 nm missed the measured one by 4 percentage points in the median, but by 19 to 28 in copper, TiN and AuAl₂, and in an earlier test by 38 in VN."}, "notes": ["The spectrum is that of independent particles, without local fields or spin–orbit coupling. The free electrons' damping isn't calculated, but taken as 0.1 eV. The transitions between bands are smeared by 0.1 eV, and their lifetimes, which would smooth peaks and dips, are left out.", "A reflectance is a flat surface's at normal incidence, and the colour is that of its mirror reflection in daylight. They and ε are means over polarisations. The film is free-standing and has that mean ε, and the sunlight is AM1.5G. The sphere is far smaller than the wavelength, and a value for a range is a mean over photon energy. The dip is the lowest clear local minimum from 390 to 750 nm, and its place is only rough.", "r²SCAN+rVV10 misplaces the f levels of La, so the transitions from or to them are unreliable.", "The lowest plasmon is taken as the first energy at which ε₁ rises through zero with an ε₂ under 2, or under 5 if that zero is sharp. The strongest peak of energy loss can lie far higher. Over 8 eV ε₁ often grazes zero, so the plasmon can be many eV wide, and another zero could have counted. Its energy hasn't been tested against measurement."], "values": {"unscreened_plasma_energy_of_free_electrons_eV": 4.03, "least_unscreened_plasma_energy_over_polarisations_eV": 3.14, "polarisation_of_plasmon_and_onset": "along b", "lowest_plasmon_eV": 10.98, "interband_onset_eV": null, "reflectance_percent": {"450 nm": 25, "550 nm": 24, "633 nm": 20, "650 nm": 19}, "permittivity_at_633_nm": {"ε1": 3.5, "ε2": 3.9}, "dip_in_reflectance": {"wavelength_nm": 700, "reflectance_percent": 17}, "interband_ε2": {"0.5 eV": 25, "0.75 eV": 8.7, "1 eV": 3.9, "1.25 eV": 2.4, "1.5 eV": 2.7, "2 eV": 3.8, "3 eV": 5.3, "5 eV": 8.4}, "colour_CIELAB": {"L*": 55, "a*": -4, "b*": -2, "C*": 4}, "sunlight_absorbed_by_an_opaque_piece_percent": 57, "daylight_through_a_10_nm_film_percent": 61, "width_of_hyperbolic_range_eV": 0.0, "absorption_of_a_small_sphere_in_water_um2_per_um3": {"400 to 700 nm": 16, "700 to 1350 nm": 22}, "mean_interband_ε2_from_800_to_2500_nm": 6.3}, "structure": {"cell": {"a": 4.399, "b": 6.237, "c": 8.813}, "sites": [["La", "1a", 0, 0, 0], ["La", "1c", 0, 0, 0.5], ["La", "2t", 0.5, 0.5, 0.2661], ["Bi", "1e", 0, 0.5, 0], ["Se", "1g", 0, 0.5, 0.5], ["Se", "2s", 0.5, 0, 0.2515]], "relaxed_in": "r²SCAN+rVV10", "starting_structure": "a calculated one from the Alexandria database"}, "ground_state": {"method": "r²SCAN+rVV10", "program": "dft", "energy_above_hull_meV_per_atom": 36, "magnetic_order": "none"}, "notes_on_the_results": {"notes": ["The free electrons' plasma energy is 4.03 eV (4.2 along a, 4.6 along b and 3.1 along c). The plasmon is given for light polarised along b, where the crystal conducts best. That polarisation's ε₁ first rises through zero at 1.59 eV, but with an ε₂ of 2.8 that is too damped to count as a plasmon. With such a loss a zero counts only if its width is under a fifth of its energy, and this one's width is 0.41 eV. The lowest zero that is sharp, or has little loss, is the plasmon at 10.98 eV.", "Up to 8 eV, the mean ε₂ of the transitions between bands has a local peak of 9.0 at 5.7 eV. For light polarised along b, the ε₂ of the transitions between bands is already over 1 at 0.3 eV, the lowest energy that is looked at, so no onset is given. A clear window, in which it stays under 1 just above the plasmon, is looked for only where the plasmon lies under 5 eV.", "At 633 nm, depending on the polarisation, it reflects 21% along a, 19% along b and 20% along c, a contrast of 3 points by the unrounded values.", "Between 0.5 and 5 eV, a small sphere of it in water absorbs with its most prominent peak at 1.36 eV, where its cross-section for each volume is 48 μm² per μm³ and ε is −3.4 + 2.6i for the polarisation that absorbs most. The sphere's plasmon needs ε₁ near −3.5 and a small ε₂.", "From 5.91 eV to 6.17 eV, ε₁ is negative for one polarisation and positive for another, and that is the widest of several such stretches. But to count as hyperbolic it has to be larger in size than ε₂ in both, and no such range is 0.05 eV wide. Within that stretch it comes nearest at 6.04 eV, where ε is 0.27 + 7.8i along a, −0.25 + 7.7i along b and 0.38 + 7.6i along c."]}, "run_times": {"this_property": ["r²SCAN+rVV10 single point with independent-particle optics (8 atoms, 240 k-points, 60-point k-mesh for the optics, 170 bands, k·p interpolation between the k-points): 2.1 min on 4 vCPUs (AMD EPYC)."]}}